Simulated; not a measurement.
{"formula": "NiFeSe4", "space_group": "P2_1/c", "property": "effective masses", "method": {"name": "r²SCAN without spin–orbit coupling or phonons, as the bare bands' conductivity masses, averaged over each edge's carriers at 300 K", "program": "The DFT code and BoltzTraP2 26.3.1", "known_error": "We have no test on magnets, whose masses depend strongly on the functional."}, "notes": ["A carrier's mass is the harmonic mean over directions.", "The distance to the next band is the least at one k-point, among the states within 0.1 eV of the edge.", "The moments are held in their order, which a real crystal may have lost at 300 K. Another order, even of nearly the same energy, can halve or double a heavy mass.", "Coordinates of k are in the reciprocal axes of the conventional cell.", "The remaining notes are on the crystal's structure and ground state.", "r²SCAN's large moments can open a gap in a chalcogenide or pnictide of Fe, Co or Ni that is really a metal, as FeSe is, though a real gap may also be over twice as wide.", "r²SCAN can choose the wrong magnetic order, or give one to a crystal that really has none."], "caution": "Some of these results are doubtful; see the notes after them.", "values": {"electron_mass_mₑ": 0.53, "electron_masses_by_direction_mₑ": {"at 19° from [10−1]": 0.45, "at 20° from [101]": 0.57, "along b": 0.58}, "electron_density_of_states_mass_mₑ": 0.53, "effective_density_of_conduction_states_at_300_K_per_cm3": 9.7e+18, "conduction_bottom_at": "Γ", "distance_to_the_next_conduction_band_of_its_spin_eV": 0.38, "hole_mass_mₑ": 1.9, "hole_masses_by_direction_mₑ": {"along b": 1.4, "at 12° from the normal to the ab plane": 1.7, "at 12° from a": 4.5}, "hole_density_of_states_mass_mₑ": 5.4, "effective_density_of_valence_states_at_300_K_per_cm3": 3.2e+20, "valence_top_at": "near k = (0.1, 0.48, −0.11)", "distance_to_the_next_valence_band_of_its_spin_eV": 0.11}, "structure": {"cell": {"a": 5.92, "b": 5.901, "c": 5.89, "beta": 90.31}, "sites": [["Ni", "2a", 0, 0, 0], ["Fe", "2d", 0.5, 0, 0.5], ["Se", "4e", 0.1261, 0.1128, 0.3874], ["Se", "4e", 0.391, 0.6248, 0.3744]], "relaxed_in": "r²SCAN", "starting_structure": "a calculated one from the Alexandria database"}, "ground_state": {"method": "r²SCAN", "program": "dft", "energy_above_hull_meV_per_atom": 20, "magnetic_order": "antiferromagnetic"}, "notes_on_the_results": {"notes": ["HSE06 puts the valence top at zone-boundary point k = (0.5, 0.5, 0), so the holes' masses may differ from these.", "The gap of these bands, 0.49 eV, is well under HSE06's, 1.55, but HSE06 can overstate the gaps of such compounds, so either may be the nearer.", "The real crystal may be a metal, without these band edges."]}, "run_times": {"this_property": ["r²SCAN single point with band energies, 6 runs (12 atoms, 200 k-points, spin-polarised): from 32 s (bands at 126 k-points) to 64 s (bands at 265 k-points) on 16 vCPUs (AMD EPYC), summing to 4.7 min.", "BoltzTraP2, band interpolation and Boltzmann transport (12 atoms, 8 bands, 657 irreducible k-points): 14 s on 4 vCPUs (AMD EPYC).", "Together these used 76 vCPU-minutes."]}}